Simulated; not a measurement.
{"formula": "LaAuGa5", "space_group": "P4/mmm", "property": "Bader charges", "method": {"name": "r²SCAN, with Bader's analysis of the density", "program": "our DFT code", "known_error": "In our tests on over 100 crystals, our DFT code's and VASP's mean charges of an element differed by 0.01 e in the median, and by about 0.3 e at most, in perchlorates, where our DFT code's match a calculation with all the electrons."}, "notes": ["Sites are numbered by element in the order of the structure's list, and are given only where an element's atoms differ by 0.05 e or more.", "A Bader charge is not an oxidation state: in a salt it's usually smaller, and in an alloy it also counts how the atoms share the space.", "Our own script averages the atoms' charges, and gives any maximum of the density on a bond between two like atoms of a non-metal or metalloid to those atoms.", "Electrons between the atoms, as in an electride, count as an atom's unless the density has a maximum there.", "The values leave out spin–orbit coupling."], "structure": {"cell": {"a": 4.522, "c": 7.05}, "sites": [["La", "1a", 0, 0, 0], ["Au", "1b", 0, 0, 0.5], ["Ga", "1c", 0.5, 0.5, 0], ["Ga", "4i", 0, 0.5, 0.2984]], "relaxed_in": "r²SCAN", "starting_structure": "a calculated one from the Alexandria database"}, "values": {"mean_charges_e": {"La": 1.29, "Au": -1.17, "Ga": -0.02}, "charges_of_unlike_sites_e": {"Ga1": -0.33, "Ga2": 0.05}, "mean_basin_volumes_Å3": {"La": 21.0, "Au": 24.1, "Ga": 19.8}}, "ground_state": {"method": "r²SCAN", "program": "our DFT code", "energy_above_hull_meV_per_atom": 160, "magnetic_order": "none"}, "run_times": {"this_property": ["Our DFT code, r²SCAN single point with Bader charges (7 atoms, 640 k-points): 12 s on 4 vCPUs (AMD EPYC)."]}}